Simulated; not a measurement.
{"formula": "CaPd10P3", "space_group": "Fm-3m", "property": "relaxed structure and formation energy", "method": {"name": "r²SCAN", "program": "dft", "known_error": "On compounds other than oxides and halides in our tests, it missed measured formation enthalpies by 0.06 eV per atom and volumes by 1.6% on average. Its competing phases and elements may have used any of our builds. Put on one zero, their energies agreed within 0.13 meV per atom in nine of ten, but about one magnetic run in fifty ended in another state."}, "notes": ["A learned potential took the relaxation's first steps, and DFT finished it. No distortion of lower symmetry was looked for, except any that an order of spins or orbitals brings, so the crystal may be unstable against one.", "The hull is built from a list of measured and predicted phases of these elements, in the same method. Most of those were relaxed by a learned potential and then loosely by DFT, which in a few left the potential's cell as it was.", "In our tests the cohesive energies of 22 transition metals missed by 0.4 eV per atom on average, and a compound carries its elements' errors in proportion.", "The states at the Fermi level are averaged over about 0.1 eV.", "A label such as Pd1 counts that element's sites, in the structure's order.", "The formation energy is relative to fcc Ca, fcc Pd (ferromagnetic in r²SCAN, unlike the real metal; the moments lower that metal by about 10 meV per Pd atom) and black P (measured enthalpies usually start from red P or else from white P, which lies higher).", "Our list of phases has no other structure of this formula, so none was compared."], "values": {"formation_energy_eV_per_atom": -0.624, "energy_above_hull_meV_per_atom": 19, "cohesive_energy_eV_per_atom": 4.43, "band_gap_eV": 0.0, "states_at_fermi_level_per_eV_per_atom": 0.22, "unenhanced_sommerfeld_coefficient_mJ_per_K2_per_mol_of_atoms": 0.53, "density_g_per_cm3": 9.0, "volume_Å3_per_atom": 15.79, "magnetic_order": "none", "dimensions_of_bonding": 3, "is_polar": false, "nearest_neighbours_Å": {"Pd–P": 2.34, "Ca–Pd": 2.85}, "neighbours": {"Ca": "16 Pd (4 at 2.85 and 12 at 3.30 Å)", "Pd1": "3 P at 2.47 Å, 9 Pd (3 at 2.76 and 6 at 3.01 Å) and 1 Ca at 2.85 Å", "Pd2": "2 P at 2.34 Å (144° apart), 9 Pd (1 at 2.66, 4 at 2.94 and 4 at 3.01 Å) and 2 Ca at 3.30 Å", "P": "8 Pd (4 at 2.34 and 4 at 2.47 Å) [PPd₈ square antiprism]"}, "lowest_mixture_of_other_formulas": [{"formula": "Ca2Pd21P6", "space_group": "Fm-3m", "share_of_atoms": 0.888, "formation_energy_eV_per_atom": -0.634, "structure_is_from": "Alexandria"}, {"formula": "CaPd4P2", "space_group": "Pnma", "share_of_atoms": 0.071, "formation_energy_eV_per_atom": -0.822, "structure_is_by_analogy": true}, {"formula": "Pd3P", "space_group": "Pnma", "share_of_atoms": 0.041, "formation_energy_eV_per_atom": -0.509, "structure_is_from": "the Materials Project"}], "energy_above_that_mixture_meV_per_atom": 19}, "structure": {"cell": {"a": 12.092}, "sites": [["Ca", "8c", 0.25, 0.25, 0.25], ["Pd", "32f", 0.3859, 0.3859, 0.3859], ["Pd", "48h", 0, 0.1722, 0.1722], ["P", "24e", 0.2601, 0, 0]], "relaxed_in": "r²SCAN", "before_relaxation": {"source": "a calculated one from the Alexandria database", "space_group": "Fm-3m", "cell": {"a": 12.188}, "sites": [["Ca", "8c", 0.25, 0.25, 0.25], ["Pd", "32f", 0.3858, 0.3858, 0.3858], ["Pd", "48h", 0, 0.172, 0.172], ["P", "24e", 0.2605, 0, 0]]}}, "notes_on_the_results": {"notes": ["Through its 3 P, Pd1 shares edges with 3 Pd, and corners with 15 Pd (Pd–P–Pd 77 to 141°). Through its 2 P, Pd2 shares corners with 14 Pd (Pd–P–Pd 77 to 141°). That count leaves out Ca.", "No lower state came from starting with parallel spins."]}, "run_times": {"relaxation_and_ground_state": ["The learned potential PET-MAD, first guess at the structure, which DFT may not use (28 atoms): 12 s on 4 vCPUs (Intel Xeon).", "r²SCAN single point, 4 runs (28 atoms): from 29 s (4×4×4 k-mesh, light settings) to 48 s (4×4×4 k-mesh, spin-polarised, light settings) on 4 vCPUs (Intel Xeon), summing to 2.5 min.", "r²SCAN single point (28 atoms, 6×6×6 k-mesh): 19 s on 16 vCPUs (Intel Xeon).", "r²SCAN relaxation (28 atoms, 5×5×5 k-mesh, 5 steps): 20 s on 16 vCPUs (Intel Xeon).", "r²SCAN single point with band energies (28 atoms, 5×5×5 k-mesh, bands at 29 k-points): 24 s on 16 vCPUs (Intel Xeon).", "Together these used 28 vCPU-minutes."]}}